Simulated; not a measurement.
{"formula": "Ca2SnIrO6", "space_group": "P2_1/c", "property": "orbital make-up of the electronic states", "method": {"name": "r²SCAN, with Löwdin's projections of the states", "program": "our DFT code", "known_error": "In our tests on 61 crystals, our DFT code and VASP agreed within 0.05 eV on a centre and 1 point on a share nine times in ten, but another choice of orbitals often changes a share by 10 to 60% of itself, and typically moves a centre by 0.1 eV, or by 0.3 for an early metal's d and 0.7 for a metal's p."}, "notes": ["Our DFT code projects the states on free atoms' orbitals, made orthogonal by Löwdin's method, and our own script averages over energy, so counts and shares are approximate.", "A shell's centre is the mean energy of the middle 80% of its filled states, over all its element's atoms, and its marks are the means around their 10% and 90% points. Its count includes its share of the bonds, so a formally empty shell has one too.", "What a shell has below the lowest energy that is counted, as in the 2s bands of N, O and F, is left out, so its count can be short.", "Energies are from the valence-band top, and states are counted down to −12 eV, or −17 for Sn 5s. A shell may have gaps between its marks, so its centre is a mean and needn't be a level. Weight in a distant band can pull a mark far out, and the centre too.", "The shares of the highest filled and the lowest empty state are means over any states that are degenerate with them. Those within 0.3 eV can differ, since a flatter band nearby can outweigh that state.", "The rest of the states lies in shells that aren't named, such as most elements' outer s, or in no orbital, as between the atoms. Most metals' empty p shells aren't projected on, so their neighbours' counts and shares take in part of that weight.", "The empty d shell of Ca is projected on for the shares, and not for the counts.", "The d shell of Ca is wide enough to take in part of the neighbours' states, so its weight in the filled states can be too high.", "These states are calculated without spin–orbit coupling, which would split Ir 5d and Sn 5p.", "The remaining notes are on the crystal's structure and ground state.", "With spin–orbit coupling a gap in r²SCAN is usually too narrow, so it needn't be nearer the real one than the gap without.", "The magnetic orders were compared without spin–orbit coupling, which is strong on Ir, and can change which is lowest.", "r²SCAN can choose the wrong magnetic order, or give one to a crystal that really has none."], "caution": "The crystal's structure or ground state is in some doubt; see the notes after the results.", "structure": {"cell": {"a": 5.426, "b": 5.683, "c": 9.392, "beta": 124.32}, "sites": [["Ca", "4e", 0.2683, 0.058, 0.7505], ["Sn", "2a", 0, 0, 0], ["Ir", "2d", 0.5, 0, 0.5], ["O", "4e", 0.151, 0.0404, 0.2556], ["O", "4e", 0.2527, 0.6973, 0.0524], ["O", "4e", 0.3595, 0.1982, 0.0538]], "relaxed_in": "r²SCAN", "starting_structure": "a calculated one from the Alexandria database"}, "values": {"filled_shells": {"Sn 5s": {"electrons_per_atom": 0.6, "centre_eV": -8.06, "lower_mark_eV": -8.8, "upper_mark_eV": -3.1}, "Sn 5p": {"electrons_per_atom": 0.9, "centre_eV": -5.62, "lower_mark_eV": -7.0, "upper_mark_eV": -2.6}, "Ir 5d": {"electrons_per_atom": 6.7, "centre_eV": -3.3, "lower_mark_eV": -6.6, "upper_mark_eV": -0.2}, "O 2p": {"electrons_per_atom": 5.1, "centre_eV": -3.78, "lower_mark_eV": -6.6, "upper_mark_eV": -1.9}}, "shares_within_0.3_eV_of_the_valence_band_top_percent": {"Ir 5d": 58, "O 2p": 37, "Ca 3d": 2, "Sn 5p": 1, "Sn 5s": 1, "the rest": 2}, "shares_within_0.3_eV_of_the_conduction_band_bottom_percent": {"Ir 5d": 60, "O 2p": 36, "Ca 3d": 2, "Sn 5p": 1, "the rest": 2}, "shares_of_the_highest_filled_state_percent": {"Ir 5d": 55, "O 2p": 40, "Ca 3d": 2, "Sn 5s": 1, "the rest": 2}, "shares_of_the_lowest_empty_state_percent": {"Ir 5d": 62, "O 2p": 33, "Ca 3d": 2, "the rest": 2}}, "ground_state": {"method": "r²SCAN", "program": "our DFT code", "energy_above_hull_meV_per_atom": 57, "magnetic_order": "antiferromagnetic"}, "notes_on_the_results": {"notes": ["The remaining notes are on the crystal's structure and ground state.", "The ground state's band edges weren't searched for again with spin–orbit coupling, so its gap with that may be too wide.", "Without a U, the gap in r²SCAN of a compound with moments on an open d shell can be several times too narrow."]}, "run_times": {"this_property": ["Our DFT code, r²SCAN single point with density of states, 2 runs (40 atoms, 80 k-points, 490-point k-mesh for the density of states, spin-polarised): 3.8 to 4.4 min each on 16 vCPUs (AMD EPYC).", "Of these, the runs added for the analysis of the shells (methods run: r²SCAN) used 61 vCPU-minutes.", "Of these, the runs added for the analysis of the band edges (methods run: r²SCAN) used 70 vCPU-minutes.", "A calculation may also rest on runs that weren't added for it."]}}